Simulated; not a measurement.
{"formula": "CsLiTlBr3", "space_group": "P2_1/m", "property": "spin–orbit splittings at the band edges", "method": {"name": "r²SCAN with spin–orbit coupling", "program": "dft", "known_error": "In our tests on 11 semiconductors with no atom heavier than tellurium, r²SCAN's split-off energies were typically 5% under the measured ones (in Carrier and Wei, arXiv:cond-mat/0403409), while its gaps are usually too narrow, and its spin splittings have had only one test against measurement (Sakano et al., arXiv:1205.3005)."}, "notes": ["The bands, and so the gap, were made self-consistent with spin–orbit coupling, with no atom moved.", "The crystal has an inversion, which with time reversal keeps every level twofold, so no band's spins are split.", "The ground state's gap with the coupling is from another run, whose band edges were sought in another way.", "Coordinates of k are in the reciprocal axes of the conventional cell.", "The remaining notes are on the crystal's structure and ground state.", "Without spin–orbit coupling, the gap in r²SCAN+rVV10 of a halide of Tl or Pb is typically about 10% too narrow.", "With spin–orbit coupling a gap in r²SCAN+rVV10 is usually too narrow, so it needn't be nearer the real one than the gap without."], "values": {"r²SCAN_gap_without_the_coupling_eV": 4.01, "r²SCAN_gap_with_the_coupling_eV": 3.75, "valence_top_at": "near k = (0, 0.17, 0)", "conduction_bottom_at": "zone-boundary point k = (0.5, 0, −0.5)", "valence_spin_splitting_meV": 0, "valence_spin_splitting_coefficient_α_eV_Å": 0, "conduction_spin_splitting_meV": 0, "conduction_spin_splitting_coefficient_α_eV_Å": 0}, "structure": {"cell": {"a": 10.081, "b": 4.481, "c": 10.356, "beta": 100.14}, "sites": [["Cs", "2e", 0.2078, 0.25, 0.166], ["Li", "2e", 0.6008, 0.25, 0.0886], ["Tl", "2e", 0.1644, 0.25, 0.6417], ["Br", "2e", 0.4964, 0.25, 0.8447], ["Br", "2e", 0.8477, 0.25, 0.1155], ["Br", "2e", 0.8504, 0.25, 0.5861]], "relaxed_in": "r²SCAN+rVV10", "starting_structure": "a calculated one from the Alexandria database"}, "ground_state": {"method": "r²SCAN+rVV10", "program": "dft", "energy_above_hull_meV_per_atom": 48, "magnetic_order": "none"}, "notes_on_the_results": {"notes": ["Without the coupling, neither edge is a threefold level that lies clear of the other bands, so no split-off energy is given."]}, "run_times": {"this_property": ["r²SCAN single point, 2 runs (12 atoms): 12 s (24 k-points) and 39 s (90 k-points) on 4 vCPUs (Intel Xeon).", "r²SCAN single point with band energies (12 atoms, 24 k-points, bands at 59 k-points): 9 s on 16 vCPUs (Intel Xeon).", "r²SCAN single point with band energies (12 atoms, 24 k-points, bands at 25 k-points): 26 s on 4 vCPUs (Intel Xeon).", "r²SCAN+SOC single point with band energies (12 atoms, 24 k-points, with a search for the band edges over many further k-points): 27 s on 16 vCPUs (Intel Xeon).", "Together these used 15 vCPU-minutes."]}}